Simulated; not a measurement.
{"formula": "Y5Al2Sb2", "space_group": "Cmce", "property": "electric field gradients and quadrupole couplings", "method": {"name": "r²SCAN+rVV10", "program": "dft", "known_error": "In our tests on 74 crystals, none a known magnet or with a U, 83 quadrupole couplings lay typically 10% from the measured ones, but small ones can be far off, and in four salts with nearly degenerate d orbitals Fe's Mössbauer splittings were mostly 1.6 to 3 times too large."}, "notes": ["The gradients are for atoms at rest. Vzz is the tensor's principal value of largest size. A coupling is the size of eQVzz/h, for the isotope's tabulated quadrupole moment Q (Stone, IAEA, INDC(NDS)-0833, 2021). A site's number counts its element's sites in the structure's order.", "Spin–orbit coupling is left out, which can move the gradients at and beside Sb. In our tests it moved some heavy elements' by next to nothing, and Bi's in Bi₂Se₃ by over half.", "The gradients are those of the magnetic state, whose order, uneven filling of the orbitals or slight distortion can give a site a gradient or an asymmetry that the structure's symmetry forbids. Where it makes a site's atoms differ, the largest is given. An NQR line leaves out the hyperfine field of that order, which would split it."], "caution": "Some of these results are doubtful; see the notes after them.", "values": {"sites": {"Y1": {"Vzz_1e21_V_per_m2": 5.51, "asymmetry": 0.1}, "Y2": {"Vzz_1e21_V_per_m2": 2.12, "asymmetry": 0.5}, "Al": {"Vzz_1e21_V_per_m2": 1.24, "asymmetry": 0.06, "isotope": "27Al", "quadrupole_coupling_size_MHz": 4.41, "highest_NQR_line_MHz": 1.32}, "Sb": {"Vzz_1e21_V_per_m2": 1.65, "asymmetry": 0.29, "Vzz_axis": "at 48° to its shortest bond (to Y)", "isotope": "121Sb", "quadrupole_coupling_size_MHz": 21.7, "highest_NQR_line_MHz": 6.4}}}, "structure": {"cell": {"a": 15.434, "b": 7.979, "c": 7.976}, "sites": [["Y", "4a", 0, 0, 0], ["Y", "16g", 0.1331, 0.1707, 0.3314], ["Al", "8f", 0, 0.121, 0.6204], ["Sb", "8d", 0.2045, 0, 0]], "relaxed_in": "r²SCAN+rVV10", "starting_structure": "a calculated one from the Alexandria database"}, "ground_state": {"method": "r²SCAN+rVV10", "program": "dft", "energy_above_hull_meV_per_atom": 0, "magnetic_order": "ferromagnetic", "kind_of_order_is_decided_in_this_method": false}, "notes_on_the_results": {"notes": ["By Löwdin's projections, Sb's p orbital along the axis of Vzz holds 1.32 electrons, and the two across it 1.32 each on average. These counts move charge from anions to cations, so they compare only between sites with like neighbours, and to about 0.03 electron. In our tests an imbalance of under 0.2 electron followed the gradient poorly.", "At Y1, Y2 and Al, a coarser mesh of k-points may change the gradient by up to a quarter, or by 0.04 × 10²¹ V/m² where it is small.", "The remaining notes are on the crystal's structure and ground state.", "The magnetic order is undecided, since the lowest states are too close to rank with confidence. DFT often gives a metal weak moments that the real one lacks, so this one's may not be real."]}, "run_times": {"this_property": ["r²SCAN+rVV10 single point with electric field gradients, 2 runs (18 atoms, spin-polarised): 52 s (200 k-points) and 94 s (448 k-points) on 16 vCPUs (AMD EPYC).", "r²SCAN+rVV10 single point (18 atoms, 200 k-points, spin-polarised): 58 s on 16 vCPUs (AMD EPYC).", "Together these used 54 vCPU-minutes."]}}